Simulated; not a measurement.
{"formula": "K2PuCl5", "space_group": "Pnma", "property": "relaxed structure and formation energy", "method": {"name": "r²SCAN+rVV10", "program": "dft", "known_error": "On compounds of Pa to Cm in our tests, with or without rVV10, it missed over 50 measured formation enthalpies by 0.07 to 0.08 eV per atom and 147 volumes by 2.2% on average."}, "notes": ["The values with spin–orbit coupling rest on a further run, with no atom moved and the spins started along c. All the others leave it out. With Pa to Cm we haven't tested the coupling's effect on the formation energy against measurement, and it can differ much between functionals and between programs.", "The hull is built from a list of measured and predicted phases of these elements, in the same method. Most of those were relaxed by a learned potential and then loosely by DFT, which in a few left the potential's cell as it was.", "In our tests the cohesive energies of Th to Cm missed by up to 1 eV per atom.", "The density takes Pu's mass number as 244.", "A label such as Cl1 counts that element's sites, in the structure's order.", "The formation energy is relative to bcc K, distorted δ-Pu (not its usual form, antiferromagnetic in r²SCAN+rVV10, unlike the real metal) and Cl₂ molecules.", "Our list of phases has no other structure of this formula, so none was compared.", "A partly filled 5f shell has several states in r²SCAN, and a calculation can end in one that is up to 0.1 eV per atom above the lowest, with another gap and another ranking of the magnetic orders.", "The moments on plutonium are the spins alone, without the orbital moment, which opposes the spin and is usually as large or larger. The real moments on plutonium, and their order, may be quite different, or they may vanish. With five 5f electrons plutonium's real moment is about 1 μB at most, and with six it is zero, so a larger spin here doesn't mean a larger real moment.", "Plutonium has no stable isotope, so this crystal is radioactive.", "With spin–orbit coupling a gap in r²SCAN+rVV10 is usually too narrow, so it needn't be nearer the real one than the gap without.", "r²SCAN+rVV10 can choose the wrong magnetic order, or give one to a crystal that really has none."], "caution": "Some of these results are doubtful; see the notes after them.", "values": {"formation_energy_eV_per_atom": -2.459, "energy_above_hull_meV_per_atom": 0, "cohesive_energy_eV_per_atom": 3.97, "band_gap_eV": 0.93, "gap_is_direct": true, "least_direct_gap_eV": 0.93, "density_g_per_cm3": 3.87, "volume_Å3_per_atom": 26.77, "magnetic_order": "ferromagnetic", "kind_of_order_is_decided_in_this_method": false, "net_moment_μB_per_formula_unit": 5.0, "formation_energy_with_spin_orbit_eV_per_atom": -2.445, "band_gap_with_spin_orbit_eV": 0.74, "dimensions_of_bonding": 3, "is_polar": false, "nearest_neighbours_Å": {"Pu–Cl": 2.74, "K–Cl": 3.12}, "neighbours": {"K": "9 Cl (8 at 3.12 to 3.29 and 1 at 3.77 Å)", "Pu": "7 Cl at 2.74 to 2.82 Å", "Cl1": "1 Pu at 2.80 Å and 4 K (2 at 3.12 and 2 at 3.15 Å)", "Cl2": "1 Pu at 2.74 Å and 4 K (2 at 3.22 and 2 at 3.27 Å)", "Cl3": "1 Pu at 2.75 Å and 4 K (2 at 3.14 and 2 at 3.18 Å)", "Cl4": "2 Pu at 2.82 Å (106° apart) and 3 K (1 at 3.27, 1 at 3.29 and 1 at 3.77 Å)"}, "lowest_mixture_of_other_formulas": [{"formula": "KCl", "space_group": "Fm-3m", "share_of_atoms": 0.5, "formation_energy_eV_per_atom": -2.288, "structure_is_from": "the Materials Project"}, {"formula": "PuCl3", "space_group": "P6_3/m", "share_of_atoms": 0.5, "formation_energy_eV_per_atom": -2.514, "structure_is_from": "the Materials Project"}], "energy_above_that_mixture_meV_per_atom": -58}, "measured": ["Measured at an unlisted temperature: a = 12.674 Å, b = 8.727 Å and c = 7.969 Å (Morss and Fujino, Journal of Solid State Chemistry 72, 353, 1988; COD 1530440). The relaxed volume is 2.8% smaller. In the measured cell, the relaxed fractional coordinates put the farthest atom 0.39 Å from its measured place.", "Measured: volume 27.54 Å³/atom (diffraction)."], "structure": {"cell": {"a": 12.495, "b": 8.747, "c": 7.839}, "sites": [["K", "8d", 0.1699, 0.0065, 0.0574], ["Pu", "4c", 0.0041, 0.25, 0.5703], ["Cl", "4c", 0.0063, 0.25, 0.928], ["Cl", "4c", 0.1851, 0.25, 0.3736], ["Cl", "4c", 0.2921, 0.25, 0.8376], ["Cl", "8d", 0.0778, 0.5413, 0.6706]], "relaxed_in": "r²SCAN+rVV10", "before_relaxation": {"source": "a measured one from the Crystallography Open Database", "space_group": "Pnma", "cell": {"a": 12.674, "b": 8.727, "c": 7.969}, "sites": [["K", "8d", 0.1904, 0.018, 0.0336], ["Pu", "4c", 0.0102, 0.25, 0.5587], ["Cl", "4c", 0.0128, 0.25, 0.9241], ["Cl", "4c", 0.1838, 0.25, 0.3601], ["Cl", "4c", 0.3146, 0.25, 0.8039], ["Cl", "8d", 0.0687, 0.5364, 0.6559]]}}, "notes_on_the_results": {"notes": ["DFT reaches this structure both by itself and after a learned potential has taken the relaxation's first steps. No distortion of lower symmetry was looked for, except any that an order of spins or orbitals brings, so the crystal may be unstable against one.", "Through its 7 Cl, Pu shares edges with 2 Pu. That count leaves out K.", "The relaxed crystal is itself among the listed phases, one from the Materials Project, and the Materials Project or the COD lists a sample in its space group.", "The magnetic order is undecided, since the lowest states are too close to rank with confidence.", "The band gap is direct, at Γ. Both edges of the gap belong to the majority spin. The valence bands are as high at the zone-boundary point k = (0, 0.5, 0.5), to within 0.01 eV. r²SCAN puts the filled 5f levels of plutonium too high and the empty ones too low, so the real gap may be much wider than r²SCAN's, as it was by 1.5 to 2 eV in our tests of three dioxides. Here k is in the reciprocal axes of the conventional cell.", "Its band edges weren't searched for again with spin–orbit coupling, so its gap with that may be too wide."]}, "run_times": {"relaxation_and_ground_state": ["The learned potential PET-OMat, first guess at the structure, which DFT may not use (32 atoms): 14 s on 4 vCPUs (AMD EPYC).", "r²SCAN+rVV10 single point, 18 runs (spin-polarised): from 75 s (32 atoms, 24 k-points, light settings) to 15 min (64 atoms, 32 k-points) on 16 vCPUs (AMD EPYC), summing to 57 min.", "r²SCAN+rVV10 relaxation, 2 runs (32 atoms, spin-polarised): 5.1 min (18 k-points, 5 steps) and 7.3 min (24 k-points, 7 steps) on 16 vCPUs (AMD EPYC).", "r²SCAN+rVV10 single point with band energies, 3 runs (32 atoms, spin-polarised): from 2.3 min (18 k-points, bands at 15 k-points) to 3.0 min (64 k-points, bands at 22 k-points) on 16 vCPUs (AMD EPYC), summing to 8.2 min.", "r²SCAN+rVV10+SOC single point with band energies (32 atoms, 18 k-points, bands at 15 k-points): 15 min on 16 vCPUs (AMD EPYC).", "Together these used 25 vCPU-hours."]}}